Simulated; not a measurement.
{"formula": "V6C5", "space_group": "P3_112", "property": "vacancy", "of": {"defect": "C vacancy", "site": ["C", "3a", 0.4439, 0.5561, "1/3"], "charge": 0}, "method": {"name": "r²SCAN supercell, relaxed in a fixed cell", "program": "dft", "known_error": "In 25 pure metals the vacancy's energy was 0.3 eV from the measured one on average and up to 1.1 eV off; no alloy or metallic compound was checked, and of magnetic compounds only two oxides, whose O vacancies were 0.3 and 0.9 eV too high."}, "notes": ["It is in a supercell of 99 atoms that repeats every 8.8 Å.", "In the compound the chemical potential of C is at most its element's, and wherever it is lower, the vacancy costs less by as much.", "An element's sites are numbered in the order in which the structure lists them."], "caution": "The crystal's structure or ground state is in some doubt; see the notes after the results.", "structure": {"cell": {"a": 5.083, "c": 14.3}, "sites": [["V", "6c", 0.1357, 0.2475, 0.4094], ["V", "6c", 0.1109, 0.5844, 0.2509], ["V", "6c", 0.4719, 0.2223, 0.2518], ["C", "3a", 0.1078, 0.8922, "1/3"], ["C", "3a", 0.4439, 0.5561, "1/3"], ["C", "3a", 0.7798, 0.2202, "1/3"], ["C", "3b", 0.4461, 0.5539, "5/6"], ["C", "3b", 0.7798, 0.2202, "5/6"]], "relaxed_in": "r²SCAN", "starting_structure": "a measured one from the Crystallography Open Database"}, "values": {"formation_energy_with_its_atom_put_in_its_element_eV": 1.45, "the_same_with_no_atom_moved_eV": 1.7, "element_as": "graphite (space group P6_3/mmc)", "change_of_net_moment_muB": 0.0}, "ground_state": {"method": "r²SCAN", "program": "dft", "energy_above_hull_meV_per_atom": 0, "magnetic_order": "none"}, "notes_on_the_results": {"notes": ["Of the sites that DFT relaxed, the cheapest is C2.", "Relaxing moves the nearest atoms: 6 V by 0.07 Å outwards on average.", "A learned potential (PET-OMat) gave DFT its first guesses, and found no other low minimum by pushing the atoms around this vacancy. Also relaxed: C5, 0.03 eV higher (its largest move is V's 0.08 Å); C4, 0.07 eV higher (its largest move is V's 0.07 Å); C3, 0.12 eV higher (its largest move is V's 0.07 Å); C1, 0.21 eV higher. Part of that comparison is only on the relaxation's coarser k-points.", "The remaining notes are on the crystal's structure and ground state.", "Learned potentials relaxed some other structures of this formula and put them higher, and DFT didn't calculate them, so one may still be lower."]}, "run_times": {"this_property": ["The learned potential PET-OMat, relaxations of a supercell with a vacancy (98 atoms, 5 defect positions): 81 s on 16 vCPUs (AMD EPYC).", "r²SCAN relaxation in a fixed cell, 6 runs (18 k-points): from 70 s to 1.7 min (both of those: 98 atoms, 4 steps) on 16 vCPUs (AMD EPYC), summing to 8.5 min.", "r²SCAN single point, 19 runs (98 atoms): from 48 s (18 k-points) to 5.8 min (196 k-points) on 16 vCPUs (AMD EPYC), summing to 49 min.", "r²SCAN single point, 2 runs (33 atoms): 32 s (54 k-points) and 97 s (588 k-points) on 4 vCPUs.", "Together these used 16 vCPU-hours.", "Its runs, timed or not, include those on the perfect crystal, but not any shared ones behind its element's energy."]}}